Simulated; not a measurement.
{"formula": "YPO4·2H2O", "space_group": "C2/c", "property": "phonon spectrum", "method": {"name": "harmonic phonons by finite displacements in r²SCAN+rVV10", "program": "The DFT code for the forces and phonopy 4.13 for the interpolation, with our own scripts for the force constants and sums", "known_error": "In our tests of r²SCAN on insulators without moments, the highest optical frequency at Γ, without any longitudinal shift, was typically 1.3% from the measured one (91 crystals) and the entropy at 298 K 1.2% (62), with nine in ten within about 6 and 4%, but one soft polar mode was 30% too low."}, "notes": ["The force constants are from frozen waves at 6 distinct wavevectors, on a superlattice that is at least 11 Å across.", "The LO–TO splitting is from Born charges and ε∞ found by perturbation theory with r²SCAN.", "The optical frequencies at Γ are without the shift of the longitudinal modes.", "The sums over the modes are given whether or not the crystal survives to each temperature, and leave out anharmonicity and thermal expansion.", "An instability between the calculated wavevectors could be missed, as could a weak one to a uniform strain.", "The Debye temperature is that of a Debye spectrum with the same mean frequency, and can lie far from the usual one, which rests on the sound waves.", "The dispersion's lines are in the reciprocal axes of the conventional cell, and run from Γ up to the wave that doubles the primitive cell. A point with * is interpolated, which is least sure for the lowest branches, and can make a real mode imaginary. At ζ = 0 the longitudinal modes have their shift for that direction.", "Wavevectors q are in the reciprocal axes of the conventional cell. After ≡ comes the shortest equivalent one.", "The remaining notes are on the crystal's structure and ground state.", "The gap in r²SCAN+rVV10 is typically 20 to 30% too narrow, by our tests."], "caution": "Some of these results are doubtful; see the notes after them.", "structure": {"cell": {"a": 6.136, "b": 14.89, "c": 5.551, "beta": 116.04}, "sites": [["Y", "4e", 0, 0.1697, 0.25], ["H", "8f", 0.2478, 0.0847, 0.7638], ["H", "8f", 0.2484, 0.0013, 0.5868], ["P", "4e", 0, 0.6696, 0.25], ["O", "8f", 0.0871, 0.2719, 0.5806], ["O", "8f", 0.2213, 0.0666, 0.5821], ["O", "8f", 0.2243, 0.3873, 0.922]], "relaxed_in": "r²SCAN+rVV10", "starting_structure": "a calculated one from the Materials Project"}, "values": {"has_imaginary_modes": false, "highest_frequency_cm-1": 3501, "optical_frequencies_at_gamma_cm-1": [101, 108, 143, 145, 154, 157, 161, 169, 175, 181, 195, 196, 203, 214, 218, 224, 224, 255, 258, 272, 278, 283, 286, 362, 362, 375, 391, 393, 413, 490, 513, 518, 524, 539, 558, 595, 625, 633, 655, 669, 675, 701, 703, 720, 742, 796, 799, 801, 847, 969, 980, 1007, 1026, 1038, 1066, 1067, 1074, 1629, 1636, 1721, 1724, 3272, 3273, 3276, 3283, 3327, 3342, 3349, 3395], "highest_longitudinal_frequency_at_gamma_cm-1": 3501, "frequencies_at_zone_boundary_cm-1": {"q = (1, 0, 0) ≡ (0, 1, 0)": [34, 43, 103, 111, 117, 147, 149, 156, 159, 160, 171, 171, 183, 185, 193, 204, 205, 208, 221, 240, 253, 255, 275, 279, 292, 298, 347, 383, 388, 392, 398, 411, 484, 516, 517, 542, 544, 548, 597, 619, 634, 655, 670, 676, 702, 705, 724, 741, 796, 798, 808, 848, 970, 981, 1004, 1030, 1060, 1073, 1081, 1114, 1629, 1636, 1722, 1727, 3272, 3273, 3276, 3284, 3327, 3344, 3349, 3500], "q = (1, 0, 1/2) ≡ (0, 1, 1/2)": [71, 71, 101, 101, 151, 151, 157, 157, 166, 166, 178, 178, 186, 186, 199, 199, 210, 210, 227, 227, 254, 254, 264, 264, 272, 272, 361, 361, 386, 386, 414, 414, 498, 498, 520, 520, 555, 555, 621, 621, 632, 632, 657, 657, 717, 717, 753, 753, 781, 781, 826, 826, 972, 972, 1015, 1015, 1058, 1058, 1095, 1095, 1676, 1676, 1691, 1691, 3277, 3277, 3292, 3292, 3339, 3339, 3393, 3393], "q = (1/2, 1/2, 0)": [86, 87, 99, 107, 114, 118, 130, 153, 160, 165, 174, 176, 181, 196, 206, 209, 221, 238, 239, 245, 256, 264, 270, 275, 286, 301, 357, 372, 386, 387, 393, 416, 474, 476, 526, 527, 541, 546, 583, 647, 649, 664, 685, 694, 714, 728, 744, 760, 778, 797, 802, 826, 972, 973, 1017, 1021, 1039, 1042, 1097, 1144, 1630, 1635, 1714, 1732, 3272, 3272, 3274, 3288, 3328, 3347, 3363, 3385], "q = (0, 0, 1/2)": [94, 94, 102, 102, 139, 139, 154, 154, 164, 164, 179, 179, 184, 184, 190, 190, 216, 216, 240, 240, 260, 260, 262, 262, 271, 271, 359, 359, 385, 385, 417, 417, 497, 497, 522, 522, 559, 559, 619, 619, 633, 633, 657, 657, 716, 716, 753, 753, 781, 781, 826, 826, 971, 971, 1023, 1023, 1058, 1058, 1090, 1090, 1676, 1676, 1691, 1691, 3277, 3277, 3295, 3295, 3340, 3340, 3389, 3389], "q = (1/2, 1/2, 1/2)": [99, 110, 115, 117, 132, 145, 147, 153, 165, 169, 172, 188, 193, 197, 201, 205, 216, 227, 238, 239, 246, 265, 266, 270, 280, 291, 350, 364, 390, 395, 403, 408, 467, 486, 526, 532, 540, 543, 625, 626, 635, 653, 691, 692, 722, 723, 748, 749, 773, 775, 816, 820, 974, 975, 1017, 1021, 1030, 1052, 1059, 1153, 1680, 1681, 1686, 1686, 3276, 3276, 3293, 3295, 3345, 3347, 3372, 3377]}, "dispersion_cm-1": {"(ζ, 0, 0)": {"ζ = 0": [0, 0, 0, 101, 108, 143, 145, 154, 161, 169, 170, 175, 181, 195, 196, 213, 214, 218, 224, 226, 258, 272, 278, 283, 286, 311, 362, 362, 379, 391, 393, 413, 490, 513, 524, 529, 539, 558, 606, 633, 639, 655, 669, 701, 703, 720, 728, 742, 796, 799, 801, 847, 969, 980, 1010, 1026, 1038, 1066, 1074, 1148, 1629, 1636, 1721, 1724, 3272, 3273, 3277, 3283, 3334, 3342, 3349, 3395], "ζ = 1/2*": [84, 89, 97, 107, 120, 121, 122, 155, 163, 166, 168, 175, 187, 190, 207, 209, 227, 229, 239, 245, 258, 262, 271, 282, 283, 299, 356, 374, 386, 386, 393, 417, 475, 475, 525, 527, 543, 544, 583, 648, 648, 664, 685, 695, 714, 729, 743, 760, 779, 796, 802, 827, 972, 972, 1016, 1025, 1031, 1047, 1098, 1143, 1630, 1635, 1714, 1732, 3272, 3273, 3274, 3288, 3328, 3347, 3360, 3386], "ζ = 1": [34, 43, 103, 111, 117, 147, 149, 156, 159, 160, 171, 171, 183, 185, 193, 204, 205, 208, 221, 240, 253, 255, 275, 279, 292, 298, 347, 383, 388, 392, 398, 411, 484, 516, 517, 542, 544, 548, 597, 619, 634, 655, 670, 676, 702, 705, 724, 741, 796, 798, 808, 848, 970, 981, 1004, 1030, 1060, 1073, 1081, 1114, 1629, 1636, 1722, 1727, 3272, 3273, 3276, 3284, 3327, 3344, 3349, 3500]}, "(0, ζ, 0)": {"ζ = 0": [0, 0, 0, 101, 108, 143, 145, 154, 157, 161, 170, 175, 181, 195, 196, 203, 218, 223, 224, 231, 255, 258, 272, 278, 283, 330, 362, 368, 375, 391, 393, 415, 490, 513, 518, 535, 539, 558, 595, 625, 633, 655, 670, 675, 701, 703, 726, 742, 796, 799, 809, 847, 970, 980, 1007, 1026, 1066, 1067, 1074, 1119, 1629, 1636, 1721, 1728, 3272, 3273, 3277, 3285, 3327, 3342, 3349, 3501], "ζ = 1/2*": [24, 30, 70, 104, 111, 146, 149, 152, 160, 167, 169, 171, 181, 190, 193, 205, 207, 217, 225, 237, 252, 265, 266, 274, 290, 317, 353, 378, 378, 390, 401, 412, 487, 514, 517, 538, 541, 554, 596, 622, 633, 655, 670, 676, 702, 704, 725, 742, 796, 798, 808, 848, 970, 981, 1005, 1028, 1063, 1069, 1078, 1116, 1629, 1636, 1721, 1727, 3272, 3273, 3276, 3284, 3327, 3343, 3349, 3501], "ζ = 1": [34, 43, 103, 111, 117, 147, 149, 156, 159, 160, 171, 171, 183, 185, 193, 204, 205, 208, 221, 240, 253, 255, 275, 279, 292, 298, 347, 383, 388, 392, 398, 411, 484, 516, 517, 542, 544, 548, 597, 619, 634, 655, 670, 676, 702, 705, 724, 741, 796, 798, 808, 848, 970, 981, 1004, 1030, 1060, 1073, 1081, 1114, 1629, 1636, 1722, 1727, 3272, 3273, 3276, 3284, 3327, 3344, 3349, 3500]}, "(0, 0, ζ)": {"ζ = 0": [0, 0, 0, 101, 108, 143, 145, 154, 158, 161, 169, 175, 181, 195, 196, 214, 218, 221, 224, 224, 256, 258, 272, 283, 286, 326, 362, 362, 377, 391, 393, 413, 490, 513, 524, 539, 542, 558, 595, 625, 633, 655, 669, 675, 701, 703, 720, 742, 796, 801, 804, 847, 969, 980, 1026, 1038, 1065, 1066, 1074, 1089, 1636, 1636, 1721, 1724, 3273, 3277, 3283, 3297, 3342, 3349, 3379, 3395], "ζ = 1/4*": [48, 62, 93, 104, 116, 143, 153, 157, 159, 164, 165, 180, 183, 188, 190, 203, 212, 216, 233, 234, 253, 263, 264, 274, 281, 301, 360, 362, 382, 387, 406, 416, 490, 508, 517, 535, 554, 555, 605, 628, 632, 641, 663, 664, 707, 711, 733, 762, 779, 797, 805, 844, 969, 977, 1025, 1038, 1039, 1075, 1081, 1091, 1646, 1656, 1707, 1717, 3274, 3279, 3285, 3299, 3341, 3345, 3382, 3395], "ζ = 1/2": [94, 94, 102, 102, 139, 139, 154, 154, 164, 164, 179, 179, 184, 184, 190, 190, 216, 216, 240, 240, 260, 260, 262, 262, 271, 271, 359, 359, 385, 385, 417, 417, 497, 497, 522, 522, 559, 559, 619, 619, 633, 633, 657, 657, 716, 716, 753, 753, 781, 781, 826, 826, 971, 971, 1023, 1023, 1058, 1058, 1090, 1090, 1676, 1676, 1691, 1691, 3277, 3277, 3295, 3295, 3340, 3340, 3389, 3389]}}, "density_of_states": {"bin_width_cm-1": 200, "percent_of_modes": [20, 22, 11, 16, 6, 8, 0, 0, 6, 0, 0, 0, 0, 0, 0, 0, 11, 1]}, "mean_frequency_cm-1": 861, "mean_frequency_by_element_cm-1": {"Y": 189, "H": 1665, "P": 649, "O": 472}, "debye_temperature_of_the_mean_frequency_K": 1651, "widest_gap_cm-1": 1539, "branch_groups": [{"branches": 32, "range_cm-1": [0, 420], "kinetic_energy_percent": {"O": 72, "Y": 18}}, {"branches": 6, "range_cm-1": [467, 564], "kinetic_energy_percent": {"O": 79, "P": 14}}, {"branches": 14, "range_cm-1": [583, 848], "kinetic_energy_percent": {"H": 79, "O": 16}}, {"branches": 2, "range_cm-1": [969, 981], "kinetic_energy_percent": {"O": 95}}, {"branches": 6, "range_cm-1": [1004, 1156], "kinetic_energy_percent": {"O": 59, "P": 40}}, {"branches": 4, "range_cm-1": [1629, 1732], "kinetic_energy_percent": {"H": 94}}, {"branches": 4, "range_cm-1": [3271, 3304], "kinetic_energy_percent": {"H": 94}}, {"branches": 4, "range_cm-1": [3325, 3501], "kinetic_energy_percent": {"H": 94}}], "zero_point_energy_meV_per_atom": 160.1, "vibrational_free_energy_meV_per_atom": {"50 K": 160, "100 K": 159, "200 K": 153, "298 K": 142, "600 K": 81, "1000 K": -44}, "vibrational_entropy_J_per_K_mol_atoms": {"50 K": 0.7, "100 K": 3.1, "200 K": 8.5, "298 K": 13.3, "600 K": 24.7, "1000 K": 34.9}, "isochoric_heat_capacity_J_per_K_mol_atoms": {"50 K": 1.8, "100 K": 5.4, "200 K": 10.4, "298 K": 13.7, "600 K": 18.6, "1000 K": 21.1}, "isochoric_specific_heat_at_298_K_J_per_g_K": 0.745, "mean_on_site_force_constant_N_per_m": {"Y": 245, "H": 247, "P": 1032, "O": 408}, "rms_displacement_along_one_axis_at_298_K_Å": {"Y": 0.077, "H": 0.161, "P": 0.075, "O": 0.105}, "rms_displacement_along_one_axis_at_0_K_Å": {"Y": 0.036, "H": 0.135, "P": 0.041, "O": 0.063}, "rms_displacement_by_axis_at_298_K_Å": {"Y": {"a": 0.068, "b": 0.08, "c": 0.076}, "H": {"a": 0.185, "b": 0.146, "c": 0.152}, "P": {"a": 0.064, "b": 0.078, "c": 0.074}, "O": {"a": 0.105, "b": 0.104, "c": 0.103}}}, "ground_state": {"method": "r²SCAN+rVV10", "program": "dft", "energy_above_hull_meV_per_atom": 10, "magnetic_order": "none"}, "notes_on_the_results": {"notes": ["The zone's boundary is listed only where a wave doubles the cell. The softest mode there has 43% of its kinetic energy on Y, 42% on O and 14% on P, and moves the atoms mostly along a.", "The displacements are rough, since they rest on long waves that slide layers, chains or molecules past one another."]}, "run_times": {"this_property": ["r²SCAN+rVV10 single point (24 atoms, 48 k-points): 12 s on 4 vCPUs (AMD EPYC).", "r²SCAN+rVV10 single point, 167 runs: from 6 s (24 atoms, 48 k-points) to 37 s (48 atoms, 24 k-points) on 16 vCPUs (AMD EPYC), summing to 35 min.", "r²SCAN DFPT permittivity and Born charges with their ground state (24 atoms, 48 k-points, further k-points of its own for the field's response): 12 s on 16 vCPUs (AMD EPYC).", "phonopy, phonon spectrum and thermal properties from given force constants (24 atoms): 14 s on 4 vCPUs (AMD EPYC).", "phonopy, phonon density of states from given force constants (24 atoms): 7 s on 4 vCPUs (AMD EPYC).", "phonopy, phonon dispersion from given force constants (24 atoms): 1 s on 4 vCPUs (AMD EPYC).", "Together these used 9.4 vCPU-hours."]}}